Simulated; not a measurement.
{"formula": "C8H10CdClN5O2S2", "space_group": "P2_1", "property": "Bader charges", "method": {"name": "r²SCAN+rVV10, with Bader's analysis of the density", "program": "our DFT code", "known_error": "In our tests on over 100 crystals, our DFT code's and VASP's mean charges of an element differed by 0.01 e in the median, and by about 0.3 e at most, in perchlorates, where our DFT code's match a calculation with all the electrons."}, "notes": ["Sites are numbered by element in the order of the structure's list, and are given only where an element's atoms differ by 0.05 e or more.", "A Bader charge is not an oxidation state: in a salt it's usually smaller, and in an alloy it also counts how the atoms share the space.", "Our own script averages the atoms' charges, and gives any maximum of the density on a bond between two like atoms of a non-metal or metalloid to those atoms.", "The remaining notes are on the crystal's structure and ground state.", "The gap in r²SCAN+rVV10 is typically 20 to 30% too narrow, by our tests."], "structure": {"cell": {"a": 6.927, "b": 10.2, "c": 9.261, "beta": 106.72}, "sites": [["Cd", "2a", 0.0765, -0.0009, 0.436], ["C", "2a", 0.0117, 0.7584, 0.9627], ["C", "2a", 0.0399, 0.6641, 0.8663], ["C", "2a", 0.0718, 0.5864, 0.2824], ["C", "2a", 0.084, 0.715, 0.3683], ["C", "2a", 0.2231, 0.5901, 0.8772], ["C", "2a", 0.2819, 0.213, 0.2516], ["C", "2a", 0.3908, 0.4351, 0.7922], ["C", "2a", 0.4059, 0.6051, 0.9817], ["O", "2a", -0.0014, 0.723, 0.4706], ["O", "2a", 0.173, 0.8103, 0.3268], ["N", "2a", 0.0864, 0.4724, 0.3814], ["N", "2a", 0.1271, 0.1392, 0.2545], ["N", "2a", 0.2158, 0.494, 0.7705], ["N", "2a", 0.425, 0.3355, 0.7081], ["N", "2a", 0.4648, 0.2059, 0.3532], ["H", "2a", 0.0209, 0.3924, 0.3218], ["H", "2a", 0.0769, 0.0858, 0.8008], ["H", "2a", 0.1133, 0.793, 0.0671], ["H", "2a", 0.1857, 0.5843, 0.222], ["H", "2a", 0.2349, 0.4499, 0.4271], ["H", "2a", 0.3055, 0.2907, 0.6354], ["H", "2a", 0.4514, 0.6725, 0.0752], ["H", "2a", 0.4727, 0.1508, 0.4466], ["H", "2a", 0.4334, 0.8136, 0.2963], ["H", "2a", 0.4475, 0.7874, 0.6325], ["S", "2a", 0.2307, 0.3181, 0.0969], ["S", "2a", 0.4253, 0.9928, 0.0493], ["Cl", "2a", 0.4243, 0.0138, 0.6303]], "relaxed_in": "r²SCAN+rVV10", "starting_structure": "a measured one from the Crystallography Open Database"}, "values": {"mean_charges_e": {"Cd": 1.29, "C": 0.58, "O": -1.27, "N": -1.27, "H": 0.31, "S": 0.27, "Cl": -0.72}, "charges_of_unlike_sites_e": {"C1": -0.26, "C2": 0.47, "C3": 0.32, "C4": 1.71, "C5": 0.48, "C6": 1.06, "C7": 1.09, "C8": -0.23, "N1": -1.12, "N2": -1.31, "N3": -1.31, "N4": -1.33, "N5": -1.28, "H1": 0.42, "H2": 0.06, "H3": 0.14, "H4": 0.07, "H5": 0.41, "H6": 0.48, "H7": 0.13, "H8": 0.46, "H9": 0.51, "H10": 0.47}, "mean_basin_volumes_Å3": {"Cd": 15.3, "C": 8.5, "O": 16.1, "N": 14.6, "H": 4.3, "S": 24.1, "Cl": 31.4}}, "ground_state": {"method": "r²SCAN+rVV10", "program": "our DFT code", "energy_above_hull_meV_per_atom": 170, "magnetic_order": "none"}, "run_times": {"this_property": ["Our DFT code, r²SCAN+rVV10 single point with Bader charges (58 atoms, 72 k-points): 49 s on 16 vCPUs (AMD EPYC)."]}}